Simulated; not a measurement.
{"formula": "LuGaSe2", "space_group": "R-3m", "property": "refractive index and optical absorption", "method": {"name": "r²SCAN+rVV10 by independent particles, moved to HSE06's gap, without excitons, local fields, phonons or spin–orbit coupling", "program": "dft", "known_error": "In our tests on 54 crystals with direct gaps over 1.2 eV, it missed the refractive index measured below the gap by 3% on average, while Abbe numbers were about a quarter too high, and absorption near the edge was often only half the measured."}, "notes": ["Coordinates of k are in the reciprocal axes of the conventional cell."], "caution": "Some of these results are doubtful; see the notes after them.", "values": {"refractive_index_at_long_wavelengths": 2.96, "electronic_permittivity": 8.75, "refractive_index_at_589_nm": 3.3, "refractive_index_at_589_nm_by_polarisation": {"across c": 3.24, "along c": 3.42}, "birefringence_at_long_wavelengths": 0.136, "birefringence_at_589_nm": 0.189, "abbe_number": null, "onset_of_direct_absorption_at_1_per_μm_eV": 2.49, "onset_above_band_gap_eV": 1.61, "onset_of_direct_absorption_at_10_per_μm_eV": 3.15, "direct_absorption_at_589_nm_per_μm": 0.24, "efficiency_of_an_ideal_solar_cell_0.5_μm_thick_by_direct_absorption_percent": 4.4}, "structure": {"cell": {"a": 4.003, "c": 21.603}, "sites": [["Lu", "3a", 0, 0, 0], ["Ga", "3b", 0, 0, 0.5], ["Se", "6c", 0, 0, 0.2597]], "relaxed_in": "r²SCAN+rVV10", "starting_structure": "a calculated one from the Alexandria database"}, "ground_state": {"method": "r²SCAN+rVV10", "program": "dft", "energy_above_hull_meV_per_atom": 134, "magnetic_order": "none"}, "notes_on_the_results": {"notes": ["Every transition is moved up by 0.22 eV, which makes the least direct gap 1.78 eV, as in HSE06. The band gap in HSE06 is 0.88 eV, and without phonons nothing is absorbed between the two.", "The transition across r²SCAN+rVV10's least direct gap, at the zone-boundary point k = (0, 0, 1.5), is weak: its Kane energy 2|p|²/m is 0.90 eV, as a mean over polarisations (0.00 across c and 2.7 along c). The first transition at that point whose mean Kane energy is 1 eV or more lies 1.14 eV higher.", "Direct absorption that is under 1 per μm, but can still matter in a thick piece, begins at the least direct gap of 1.78 eV.", "The polarisations' onsets lie close together: their spread, from where one reaches 1 per μm to where all do, is 0.04 eV.", "Up to 9 eV, the mean ε₂, smoothed by 0.1 eV, has peaks of 24 at 4.0 eV and 18 at 4.8 eV.", "Light of 589 nm lies above the direct gap, so the index there is the real part of a complex one, which we haven't tested and which can change fast with the wavelength. The mean index rises by 0.3524 from 656 to 486 nm, for an Abbe number of 6.5, which doesn't count, since the crystal absorbs at or near those wavelengths.", "Sunlight (AM1.5G) offers 52.1 mA/cm² above the band gap of 0.88 eV, of which a film 500 nm thick on a mirror, with no reflection at its front, absorbs 8.8 by direct transitions. With only the radiative loss of a perfect absorber with that gap, a film's efficiency would be 4.4%. With so indirect a gap a real film also absorbs with a phonon's help, as silicon does, and could be far more efficient.", "The onsets share the error of HSE06's gap. In our tests on 27 semiconductors to which it gave under 1 eV, HSE06 missed the measured gap by 0.2 eV on average.", "The remaining notes are on the crystal's structure and ground state.", "At its size, the gap in r²SCAN+rVV10 is typically 20 to 40% too narrow, by our tests, and can be under half the real one."]}, "run_times": {"this_property": ["HSE06 single point with band energies (4 atoms, 196 k-points, bands at 2 k-points): 22 s on 16 vCPUs (Intel Xeon).", "r²SCAN+rVV10 single point with independent-particle optics (4 atoms, 392 k-points, 59 bands, k·p interpolation between the k-points): 56 s on 4 vCPUs (Intel Xeon).", "r²SCAN+rVV10 single point with independent-particle optics (4 atoms, 392 k-points, 1 k-point for the optics, 13 empty bands): 28 s on 4 vCPUs (Intel Xeon).", "Together these used 11 vCPU-minutes."]}}